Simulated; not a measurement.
{"subject": "Diffusion of one Ti adatom at a B step (with a triangular microfacet) of Mg(0001)", "series": ["Adatoms at a B step (with a triangular microfacet) of Mg(0001), in which the adatom changes", "Ti adatoms at a B step (with a triangular microfacet) of metals' close-packed faces, in which the substrate's metal changes"], "substrate": "The cell has Mg₁₀₈ and one adatom, in 9.53 × 22.60 Å at 90°, and is 26.6 Å high. It was cut from the hcp crystal (a = 3.177 Å in r²SCAN+rVV10, and r²SCAN+rVV10's c/a of 1.618), with close-packed rows along x, and its lowest 54 atoms are held. The slab is the vicinal (1 0 -1 8) face, whose straight steps have no kinks and lie only four or five rows apart. The clean slab was relaxed in each semilocal method, also from one random shake, which found nothing lower by over 0.02 eV. No other reconstruction was tried, whatever the real face does.", "method": {"r²SCAN+rVV10": "Plane-wave PAW in the DFT code, with a cutoff of 450 eV (the middle of a smooth one), 4 × 2 k-points shifted off Γ, Gaussian smearing of 0.15 eV extrapolated to zero, and a dipole correction. Spin is collinear, with a free moment. Each site and saddle is converged to 0.03 eV/Å on DFT's own forces, and each saddle's DFT curvature along its path is negative or nearly zero, unless a doubt says otherwise. Forces had an SCF tolerance of 1e-6 eV an atom, which is looser than the default. Each energy had the default, and the program's search for lower electronic states.", "PBEsol": "Converged in the same way at its own lattice constant (-0.0%), with a cutoff of 420 eV. r²SCAN+rVV10's points didn't give its barriers, so it had a search of its own, from those paths.", "RPBE": "Converged in the same way at its own lattice constant (+1.7%), with a cutoff of 420 eV. r²SCAN+rVV10's points didn't give its barriers, so it had a search of its own, from those paths.", "search": "The learned potential PET-MAD-S v1.6.0 and then PET-OMat-S v1.0.0, corrected to this case's 38 r²SCAN+rVV10 points, proposed the structures. From 23 unlike places it found 4 sites and traced 2 paths between sites, and 2 exchanges with one surface atom, of which DFT followed the lowest if it came within about 0.6 eV of the hops. Every energy here is DFT's, but which sites a saddle joins, and the stability of each point in other directions, rest on that corrected potential.", "left_out": "The energies have no zero-point or thermal part, and no spin–orbit coupling. The cell is neutral, and the surface has no defects but those named."}, "known_errors": ["Against 5 measured barriers along steps, r²SCAN+rVV10's median error is 35% (0.27 eV), and against 10 measured Ehrlich–Schwoebel barriers it is 0.15 eV (120% of their mean size), with 0.68 eV the worst. PBEsol's are 39% and 136%, and RPBE's 30% and 98%. Always guessing the median measured value would err by 18% and 0.05 eV (44%), so both miss our marks. It was noticed afterwards that one measured descent probably counts from a trap at the step's brink. Counted so, r²SCAN+rVV10's median error falls to 0.10 eV (85%), which still misses. Real steps have kinks, at which descent can be easier. On flat faces, mostly of metals, r²SCAN+rVV10's barriers have a median error of 26% against 87 measurements, which misses our mark of 20%.", "Against 26 measured adsorption energies of metal atoms, nearly all on metals, r²SCAN+rVV10's median error is 26% (0.53 eV; always guessing the measured median gives 15%), and it binds too strongly in 21. That misses our mark of 10%.", "A harder search from other starts, begun on another potential, was made for 7 random cases of this sort (1 slower one had not ended, and may do worse). It changed none of 27 barriers by over 0.03 eV, and 1 more had a value in only one of the searches. Rearranged structures are only met by chance, and it met one over 0.1 eV below the usual search's lowest in none of those cases.", "In 4 random cases at steps, one more layer with a finer k-mesh and more vacuum changed barriers by a mean of 0.02 eV (4% of their mean size) and at most 0.05 eV, and adsorption energies by a mean of 0.01 eV (1% or less of their mean size) and at most 0.01 eV. It changed one case's Ehrlich–Schwoebel barriers by more, from +0.09 to -0.06 eV by a hop, and from -0.07 to -0.16 by exchange. Wider terraces weren't tried. "], "meanings": "An adsorption energy is from the clean slab and the free atom, and is negative where the atom binds. The terrace's hop runs along the step, between the first and second rows behind the edge's own. A barrier for descending counts from the lowest site at the brink, or from the terrace's if the brink has none. An Ehrlich–Schwoebel barrier is the descent's saddle less that of the terrace's hop. In an exchange the adatom takes the place of an atom of the edge, and pushes it out to the step's foot. Exchange on the terrace and along the foot isn't covered, though on some (100) faces it is the terrace's easier move.", "doubts": ["Some of these results are doubtful; see the notes after them."], "energies_eV": {"barrier for hopping along the step's foot": {"r²SCAN+rVV10": 0.158, "PBEsol": 0.102, "RPBE": 0.153}, "barrier for descending by a hop": {"r²SCAN+rVV10": 0.57}, "barrier for descending by exchange": {"r²SCAN+rVV10": 0.003}, "adsorption energy at the step's foot": {"r²SCAN+rVV10": -2.866, "PBEsol": -3.38, "RPBE": -2.758}, "adsorption energy in the rearranged structure": {"r²SCAN+rVV10": -3.187}}, "not_found": ["r²SCAN+rVV10 has no barrier for hopping on the terrace, as its search found no stable site or no path for that.", "PBEsol has no barrier for hopping on the terrace, as its search found no stable site or no path for that.", "RPBE has no barrier for hopping on the terrace, as its search found no stable site or no path for that.", "PBEsol has no barrier for descending by a hop, as its search found no stable site or no path for that.", "RPBE has no barrier for descending by a hop, as its search found no stable site or no path for that."], "agreement_between_methods": ["The barrier for hopping along the step's foot spans 0.056 eV among these 3 methods, or 41% of their mean size.", "The adsorption energy at the step's foot spans 0.622 eV among these 3 methods, or 21% of their mean size.", "They agree on the sign of each energy that more than one of them gives."], "rates_per_second": {"about": "At 25, 100, 250 and 400 °C, for crossing one copy of that saddle from the site that its barrier counts from, by transition-state theory with no tunnelling or recrossing. Every method takes r²SCAN+rVV10's prefactors, which treat the adatom alone, on a held slab, as a quantum harmonic oscillator. The prefactors haven't been checked against measurements, and an error of 0.1 eV in a barrier changes a rate 49-fold at 25 °C and 5.6-fold at 400 °C.", "hopping along the step's foot": {"prefactor": "2.4e12, 2.4e12, 2.4e12, 2.4e12 (from vibrations of 2.5, 3.8 and 4.2 THz at the site, and 3.7 and 4.6 THz across the saddle)", "note": "The barrier is under 3 kT from 250 °C in PBEsol, and from 400 °C in r²SCAN+rVV10 and RPBE. The motion is then no longer by separate hops, and the rate is only a scale.", "r²SCAN+rVV10": "5.1e9, 1.7e10, 7.2e10, 1.6e11", "PBEsol": "4.5e10, 1.0e11, 2.5e11, 4.1e11", "RPBE": "6.2e9, 2.0e10, 8.0e10, 1.7e11", "fastest_over_slowest": "8.8, 5.7, 3.5, 2.6"}, "descending by a hop": {"prefactor": "2.9e12, 2.9e12, 2.9e12, 2.9e12 (from vibrations of 1.9, 3.0 and 4.4 THz at the site, and 2.4 and 3.7 THz across the saddle)", "r²SCAN+rVV10": "6.7e2, 5.8e4, 9.2e6, 1.5e8"}, "descending by exchange": {"prefactor": "2.4e12, 2.4e12, 2.4e12, 2.4e12 (assumed to be that for hopping along the step's foot, so these rates may be tenfold off or more)", "note": "The barrier is under 3 kT from 25 °C in r²SCAN+rVV10. The motion is then no longer by separate hops, and the rate is only a scale.", "r²SCAN+rVV10": "2.1e12, 2.2e12, 2.2e12, 2.3e12"}}, "sites_and_saddles_in_r²SCAN+rVV10": {"site at the brink": {"nearest_neighbours_A": "1 Mg at 2.82, 1 Mg at 2.86, 1 Mg at 3.06", "distance_beyond_the_edge's_row_A": -1.38, "height_over_the_edge's_row_A": 2.03, "most_displaced_atom_of_the_slab": "Mg, by 0.37 Å", "adatom's_Hirshfeld_moment_muB": 2.6, "cell's_moment_muB": 2.73, "change_in_the_work_function_eV": -0.3, "atoms_around_the_adatom_A": "Ti 0.00 0.00 0.00; Mg -0.52 2.16 -1.73; Mg 1.20 -0.90 -2.43; Mg -1.99 -0.80 -2.18; Mg 2.58 1.70 -1.54; Mg -3.63 1.78 -1.59"}, "saddle of the descent by a hop": {"nearest_neighbours_A": "2 Mg at 2.93", "distance_beyond_the_edge's_row_A": 1.13, "height_over_the_edge's_row_A": 2.07, "most_displaced_atom_of_the_slab": "Mg, by 0.09 Å", "adatom's_Hirshfeld_moment_muB": 2.9, "cell's_moment_muB": 2.9, "change_in_the_work_function_eV": -0.37, "adatom's_rough_share_of_the_motion_along_the_path": 0.95, "atoms_around_the_adatom_A": "Ti 0.00 0.00 0.00; Mg 1.65 -0.63 -2.34; Mg -1.65 -0.63 -2.34; Mg 0.00 -3.26 -2.80; Mg 0.00 0.92 -4.50; Mg 4.77 -0.62 -2.28"}, "saddle of the descent by exchange": {"nearest_neighbours_A": "1 Mg at 2.80, 1 Mg at 2.90, 1 Mg at 3.01", "distance_beyond_the_edge's_row_A": -1.22, "height_over_the_edge's_row_A": 1.94, "most_displaced_atom_of_the_slab": "Mg, by 0.60 Å", "adatom's_Hirshfeld_moment_muB": 2.57, "cell's_moment_muB": 2.72, "change_in_the_work_function_eV": -0.28, "adatom's_rough_share_of_the_motion_along_the_path": 0.31, "atoms_around_the_adatom_A": "Ti 0.00 0.00 0.00; Mg -0.33 2.23 -1.66; Mg 1.37 -1.08 -2.32; Mg -1.84 -0.99 -2.17; Mg 2.73 1.54 -1.50; Mg -3.38 1.59 -1.53"}, "site at the step's foot": {"nearest_neighbours_A": "1 Mg at 2.88, 2 Mg at 3.01, 2 Mg at 3.08", "distance_beyond_the_edge's_row_A": 2.62, "height_over_the_edge's_row_A": -0.26, "most_displaced_atom_of_the_slab": "Mg, by 0.12 Å", "adatom's_Hirshfeld_moment_muB": 2.33, "cell's_moment_muB": 2.47, "change_in_the_work_function_eV": -0.11, "atoms_around_the_adatom_A": "Ti 0.00 0.00 0.00; Mg -0.01 -1.11 -2.66; Mg 1.59 1.60 -2.00; Mg -1.60 1.60 -1.99; Mg 1.55 -2.65 -0.29; Mg -1.56 -2.64 -0.29; Mg 3.14 -1.05 -2.45; Mg -3.15 -1.05 -2.45"}, "saddle along the step's foot": {"nearest_neighbours_A": "1 Mg at 2.76, 1 Mg at 2.89, 2 Mg at 3.04", "distance_beyond_the_edge's_row_A": 2.62, "height_over_the_edge's_row_A": -0.41, "most_displaced_atom_of_the_slab": "Mg, by 0.45 Å", "adatom's_Hirshfeld_moment_muB": 2.34, "cell's_moment_muB": 2.49, "change_in_the_work_function_eV": -0.08, "adatom's_rough_share_of_the_motion_along_the_path": 0.86, "atoms_around_the_adatom_A": "Ti 0.00 0.00 0.00; Mg 0.00 1.73 -2.15; Mg 0.00 -2.89 -0.11; Mg -1.54 -1.11 -2.38; Mg 1.54 -1.11 -2.38; Mg -3.09 1.43 -1.56; Mg 3.10 1.43 -1.56; Mg -3.10 -2.54 -0.14; Mg 3.11 -2.54 -0.13"}, "rearranged structure": {"nearest_neighbours_A": "2 Mg at 3.00, 1 Mg at 3.01, 1 Mg at 3.06, 1 Mg at 3.11, 1 Mg at 3.13, 1 Mg at 3.14, 1 Mg at 3.15", "distance_beyond_the_edge's_row_A": 0.02, "height_over_the_edge's_row_A": -0.15, "most_displaced_atom_of_the_slab": "Mg, by 3.02 Å, with its neighbours 1 Mg at 3.00, 1 Ti at 3.01, 1 Mg at 3.02, 1 Mg at 3.07, 1 Mg at 3.12 Å", "adatom's_Hirshfeld_moment_muB": 2.27, "cell's_moment_muB": 2.85, "change_in_the_work_function_eV": -0.03, "atoms_around_the_adatom_A": "Ti 0.00 0.00 0.00; Mg 0.00 -1.21 -2.74; Mg -1.58 1.49 -2.07; Mg 1.59 2.48 0.62; Mg 1.58 1.44 -2.19; Mg -1.56 -2.67 -0.39; Mg 3.13 -0.09 0.20; Mg 1.55 -2.69 -0.40; Mg -3.15 -0.03 0.14"}}, "clean_surface": {"work_function_eV": {"r²SCAN+rVV10": 3.8, "PBEsol": 3.73, "RPBE": 3.61}}, "free_atom": {"moment_muB": {"r²SCAN+rVV10": 4.0, "PBEsol": 4.0, "RPBE": 3.7}, "note": "Each is that method's lowest state, while the real atom has 2 unpaired electrons (by ASE's table)."}, "notes_on_the_results": {"doubts": ["The search met a structure in which the atom has gone beneath the surface, or displaced or reacted with its atoms, and which is 0.32 eV lower in r²SCAN+rVV10, 0.47 eV lower in PBEsol and 0.39 eV lower in RPBE. So any barriers are those of a metastable adatom. In r²SCAN+rVV10 that structure is the exchange's end."]}, "run_times": ["r²SCAN+rVV10 relaxation of a bulk metal in the DFT code (2 atoms): 15 s on 8 vCPUs (AMD EPYC).", "r²SCAN+rVV10 relaxation of a clean slab (108 atoms): 522 s on 16 vCPUs (AMD EPYC).", "search for sites and paths on the learned potential PET-MAD-S v1.6.0 (109 atoms): 1,145 s on 8 vCPUs (Intel Xeon).", "r²SCAN+rVV10 single points that steer the search in the DFT code, 11 runs (109 atoms): 17 to 40 s each on one H100.", "search for sites and paths on the learned potential PET-OMat-S v1.0.0, corrected to the DFT points so far, 12 runs (109 atoms): 66 to 481 s each on 8 vCPUs (AMD EPYC, Intel Xeon).", "r²SCAN+rVV10 points that settle a minimum, and its search for lower states, in the DFT code, 3 runs (109 atoms): 39 to 76 s each on one H100.", "r²SCAN+rVV10 points that settle a saddle, and its search for lower states, in the DFT code, 3 runs (109 atoms): 68 to 368 s each on one H100.", "r²SCAN+rVV10 single point of a clean slab, with the search for lower states, in the DFT code (108 atoms): 567 s on 16 vCPUs (Intel Xeon).", "r²SCAN+rVV10 states of a free atom in the DFT code (1 atoms): 146 s on 8 vCPUs (AMD EPYC).", "r²SCAN+rVV10 single points for the adatom's vibrations in the DFT code, 4 runs (109 atoms): 56 to 117 s each on one H100.", "PBEsol relaxation of a bulk metal in the DFT code (2 atoms): 7 s on 8 vCPUs (AMD EPYC).", "PBEsol relaxation of a clean slab, 2 runs (108 atoms): 67 to 362 s each on 16 vCPUs (AMD EPYC 9755, Intel Xeon Platinum 8488C).", "PBEsol single point of a clean slab, with the search for lower states, in the DFT code (108 atoms): 469 s on 16 vCPUs (AMD EPYC 9755).", "PBEsol states of a free atom in the DFT code (1 atoms): 24 s on 8 vCPUs (AMD EPYC).", "PBEsol points that settle a minimum, and its search for lower states, in the DFT code, 4 runs (109 atoms): 27 to 63 s each on one H100.", "PBEsol points that settle a saddle, and its search for lower states, in the DFT code, 4 runs (109 atoms): 41 to 160 s each on one H100.", "PBEsol single points that steer the search in the DFT code, 3 runs (109 atoms): 16 to 21 s each on one H100.", "RPBE relaxation of a bulk metal in the DFT code (2 atoms): 7 s on 8 vCPUs (AMD EPYC).", "RPBE relaxation of a clean slab, 2 runs (108 atoms): 47 to 486 s each on 16 vCPUs (AMD EPYC 9755, Intel Xeon Platinum 8488C).", "RPBE single point of a clean slab, with the search for lower states, in the DFT code (108 atoms): 495 s on 16 vCPUs (AMD EPYC 9755).", "RPBE states of a free atom in the DFT code (1 atoms): 65 s on 8 vCPUs (AMD EPYC).", "RPBE points that settle a minimum, and its search for lower states, in the DFT code, 3 runs (109 atoms): 28 to 101 s each on one H100.", "RPBE points that settle a saddle, and its search for lower states, in the DFT code, 3 runs (109 atoms): 41 to 95 s each on one H100.", "RPBE single points that steer the search in the DFT code (109 atoms): 19 s on one H100."]}